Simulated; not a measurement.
{"material": "amorphous Si₈₀La₂₀ oxynitride with 62% N", "family": "silicate glasses and oxynitrides", "design": {"base": "Si", "second": "La", "second_percent": 20, "third": null, "third_percent": 0, "fourth": null, "fourth_percent": 0, "nitrogen": 62}, "nominal_atomic_percent": {"La": 8.16, "N": 36.7, "O": 22.49, "Si": 32.65}, "method": "One cell of this glass, which learned potentials quenched from the melt and DFT then relaxed. One cell's values scatter about the glass's. Springs kept the hot anions from pairing. So fast a quench leaves more disorder than a real glass has, and the composition may really crystallise or unmix. VASP then calculated the cells in r²SCAN+rVV10 at one k-point, without spin. A cell counts as relaxed if no force is over 0.15 eV/Å. A learned potential proposes how the ions follow a strain or a field, and directions in which it slides are pinned. That can leave one cell's modulus a fifth too high. The moduli are Voigt's averages, an upper bound. Neighbours are counted within 1.32 times the cation's usual distance to its three nearest anions, and their means are over the cations. The mean bond length averages each kind of bond's median. The formation energy is from the elements' crystals and molecules, whose runs had their own cutoff and k-meshes, with no correction. The electrons' responses are plain r²SCAN's. The spectrum is of independent electrons on a finer mesh, with the empty bands raised by HSE06's shift. Tauc's line is fitted where α is 30,000 to 200,000 per cm, and no gap is given where it ends well below the cells' lowest transitions. The index is at 633 nm, from ε∞ in a finite field, with that spectrum's dispersion.", "check_against_measurements": {"summary": "Against measurements on dense films and bulk glasses of oxides and oxynitrides, this method's mean error, and its root-mean-square error in a change, were: density 1% low and 5% (45 cases); Young's modulus 18% low and 21% (29 cases); index 1% high and 3% (34 cases); dielectric constant κ 3% low and 37% (76 cases); Tauc gap 13% low and 23% (31 cases, and 1 with no value). Over amorphous materials of all sorts, they were 1% high and 2% for 50 bond lengths, and 1% high and 13% for 53 coordination numbers. No formation energy or thermal conductivity was compared.", "properties": {"density": {"bar": "met", "least_change_taken_as_resolved": "12%"}, "Young's modulus": {"bar": "missed, with an error in a change of 21% (23% among films), against a bar of 11% and 64% for predicting no change", "least_change_taken_as_resolved": "26%"}, "refractive index": {"bar": "missed, with an error in a change of 4.1% among films, against a bar of 3.5% and 19% for predicting no change", "least_change_taken_as_resolved": "7%"}, "dielectric constant κ": {"bar": "missed, with an error in a change of 37% (45% among films), against a bar of 15% and 90% for predicting no change", "least_change_taken_as_resolved": "45%"}, "Tauc gap": {"bar": "missed, with an error in a change of 23%, against a bar of 9% and 39% for predicting no change", "least_change_taken_as_resolved": "26%"}, "mean bond length": {"bar": "missed, with an error in a change of 2.7% among films, against a bar of 2% and 22% for predicting no change", "least_change_taken_as_resolved": "4%"}, "mean coordination number": {"bar": "missed, with an error in a change of 13% (15% among films), against a bar of 10% and 69% for predicting no change", "least_change_taken_as_resolved": "17%"}}}, "atoms_in_the_cell": {"La": 8, "N": 36, "O": 22, "Si": 32}, "density_g_per_cm3": 3.764, "youngs_modulus_gpa": 132.985, "mean_coordination": 4.675, "mean_bond_length_angstrom": 1.994, "formation_energy_ev_per_atom": -1.908, "static_dielectric_constant": 12.322, "refractive_index": 1.962, "tauc_gap_ev": 4.545, "bulk_modulus_gpa": 98.378, "shear_modulus_gpa": 52.163, "electronic_dielectric_constant": 3.745, "hse06_gap_between_levels_at_gamma_ev": 4.041, "failures": [], "structure_from_the_learned_potential": {"cubic_cell_side_angstrom": 10.835, "positions_angstrom": {"La": [[6.361, 1.557, 9.782], [4.698, 9.248, 7.341], [1.101, 3.806, 9.843], [6.36, 3.989, 2.701], [3.126, 7.023, 0.688], [7.99, 10.739, 2.025], [9.348, 10.441, 8.157], [1.039, 1.33, 2.308]], "N": [[9.17, 4.411, 5.137], [8.672, 1.918, 6.482], [0.132, 8.922, 9.423], [0.447, 6.144, 6.333], [2.382, 2.607, 7.881], [4.79, 4.253, 7.638], [5.018, 5.284, 4.347], [9.046, 10.227, 5.653], [8.924, 1.877, 9.15], [6.405, 3.143, 5.654], [6.718, 5.999, 6.412], [3.361, 9.458, 0.57], [5.892, 9.598, 2.087], [2.756, 10.507, 8.742], [3.583, 4.304, 10.249], [3.981, 8.202, 2.933], [8.945, 8.75, 3.18], [2.948, 9.605, 5.272], [0.377, 3.562, 3.091], [2.487, 6.759, 4.698], [0.299, 8.689, 4.625], [5.006, 6.539, 9.567], [7.357, 8.529, 8.029], [0.632, 6.172, 9.164], [1.247, 5.492, 1.152], [3.323, 0.219, 2.811], [10.669, 6.21, 3.52], [8.673, 4.779, 2.325], [2.325, 2.92, 1.201], [2.357, 7.969, 7.802], [8.088, 1.75, 3.966], [4.903, 7.84, 5.558], [3.853, 1.418, 10.146], [9.749, 6.744, 0.507], [4.894, 1.254, 7.601], [5.418, 10.008, 9.598]], "O": [[6.495, 0.364, 5.716], [7.921, 10.322, 10.091], [2.696, 5.32, 7.921], [10.746, 1.912, 0.257], [5.255, 2.827, 1.034], [8.643, 7.612, 5.738], [2.985, 4.714, 2.967], [0.753, 10.04, 7.053], [2.831, 4.136, 5.551], [5.509, 6.755, 1.407], [7.422, 3.808, 8.011], [9.458, 4.072, 10.614], [10.1, 3.897, 7.626], [10.5, 10.397, 2.021], [8.955, 6.133, 7.678], [7.24, 5.345, 0.131], [7.107, 7.933, 10.657], [1.469, 0.583, 4.794], [4.16, 1.452, 5.051], [7.999, 2.002, 0.803], [6.642, 7.221, 3.697], [0.76, 8.06, 1.933]], "Si": [[10.553, 9.009, 2.795], [1.255, 9.921, 5.497], [3.846, 10.436, 10.159], [6.215, 6.6, 10.727], [8.807, 2.885, 7.856], [7.819, 7.17, 7.1], [5.843, 6.57, 5.029], [3.77, 2.88, 0.341], [8.168, 2.969, 5.186], [0.793, 6.874, 4.786], [1.667, 4.176, 2.16], [6.31, 4.381, 6.892], [3.363, 5.238, 4.445], [9.276, 2.403, 10.728], [9.202, 8.804, 4.833], [9.854, 5.198, 6.634], [8.093, 0.691, 5.365], [1.502, 6.534, 7.742], [0.125, 6.535, 1.82], [9.927, 4.612, 3.507], [3.37, 1.362, 8.414], [5.709, 7.979, 2.595], [6.89, 9.143, 9.594], [4.257, 5.159, 9.006], [3.16, 3.861, 7.097], [8.791, 5.257, 0.712], [10.629, 7.349, 9.941], [3.155, 0.326, 4.439], [1.533, 9.297, 8.391], [5.465, 1.618, 6.051], [4.119, 9.782, 2.075], [3.564, 8.108, 4.604]]}}, "structure_relaxed_by_dft": {"cubic_cell_side_angstrom": 10.813, "positions_angstrom": {"La": [[6.343, 1.558, 9.765], [4.699, 9.235, 7.329], [1.11, 3.805, 9.827], [6.345, 3.967, 2.697], [3.098, 6.996, 0.724], [7.981, 10.704, 1.989], [9.332, 10.442, 8.131], [1.035, 1.324, 2.308]], "N": [[9.147, 4.401, 5.133], [8.656, 1.906, 6.476], [0.132, 8.913, 9.392], [0.439, 6.129, 6.325], [2.367, 2.591, 7.856], [4.766, 4.263, 7.609], [5.025, 5.287, 4.335], [9.04, 10.2, 5.63], [8.883, 1.864, 9.14], [6.388, 3.141, 5.634], [6.709, 5.992, 6.406], [3.339, 9.438, 0.572], [5.882, 9.587, 2.07], [2.757, 10.481, 8.713], [3.6, 4.297, 10.24], [3.974, 8.193, 2.92], [8.938, 8.715, 3.159], [2.935, 9.582, 5.251], [0.39, 3.552, 3.094], [2.489, 6.738, 4.687], [0.308, 8.66, 4.609], [4.984, 6.551, 9.542], [7.339, 8.535, 8.012], [0.624, 6.162, 9.164], [1.235, 5.474, 1.148], [3.329, 0.24, 2.803], [10.649, 6.19, 3.515], [8.66, 4.753, 2.322], [2.323, 2.916, 1.2], [2.358, 7.943, 7.781], [8.088, 1.746, 3.952], [4.905, 7.838, 5.543], [3.831, 1.415, 10.125], [9.717, 6.729, 0.514], [4.901, 1.266, 7.593], [5.408, 9.987, 9.585]], "O": [[6.479, 0.354, 5.687], [7.912, 10.305, 10.083], [2.658, 5.29, 7.919], [10.723, 1.905, 0.256], [5.254, 2.799, 1.043], [8.641, 7.591, 5.737], [3.002, 4.723, 2.94], [0.747, 10.018, 7.032], [2.821, 4.125, 5.525], [5.501, 6.739, 1.409], [7.397, 3.802, 7.991], [9.434, 4.067, 10.582], [10.079, 3.891, 7.627], [10.495, 10.368, 2.001], [8.933, 6.126, 7.693], [7.212, 5.323, 0.122], [7.106, 7.91, 10.635], [1.454, 0.59, 4.779], [4.137, 1.448, 5.064], [7.981, 2.01, 0.817], [6.646, 7.228, 3.692], [0.774, 8.031, 1.917]], "Si": [[10.545, 8.98, 2.78], [1.245, 9.899, 5.478], [3.831, 10.415, 10.142], [6.193, 6.586, 10.705], [8.782, 2.879, 7.849], [7.805, 7.162, 7.099], [5.849, 6.569, 5.021], [3.765, 2.868, 0.345], [8.15, 2.961, 5.178], [0.794, 6.85, 4.779], [1.673, 4.17, 2.158], [6.287, 4.377, 6.867], [3.37, 5.227, 4.43], [9.252, 2.402, 10.705], [9.182, 8.775, 4.81], [9.825, 5.193, 6.63], [8.085, 0.681, 5.345], [1.483, 6.518, 7.738], [0.108, 6.511, 1.816], [9.911, 4.592, 3.507], [3.367, 1.36, 8.392], [5.703, 7.971, 2.587], [6.877, 9.127, 9.582], [4.251, 5.158, 8.99], [3.137, 3.849, 7.076], [8.764, 5.246, 0.712], [10.584, 7.346, 9.918], [3.146, 0.326, 4.429], [1.532, 9.273, 8.371], [5.46, 1.619, 6.038], [4.109, 9.772, 2.065], [3.561, 8.088, 4.59]]}}, "run_times": ["melt and quench on the learned potential PET-MAD-S 1.6 (with VASP's single points, to correct its pressure), 6 runs (98 atoms): 4,483 to 6,243 s each on 4 vCPUs (AMD EPYC, Intel Xeon).", "r²SCAN+rVV10 relaxation in VASP, 6 runs (98 atoms): 211 to 3,612 s each on 16 vCPUs (AMD EPYC, Intel Xeon).", "r²SCAN response to a field in VASP, 4 runs (98 atoms): 1,057 to 2,332 s each on 16 vCPUs (AMD EPYC, Intel Xeon).", "r²SCAN+rVV10 force constants in VASP, 4 runs (98 atoms): 633 to 753 s each on 16 vCPUs (AMD EPYC).", "r²SCAN+rVV10 elastic constants in VASP, 6 runs (98 atoms): 583 to 2,440 s each on 16 vCPUs (AMD EPYC).", "HSE06 levels in VASP, 4 runs (98 atoms): 186 to 259 s each on 16 vCPUs (AMD EPYC).", "r²SCAN optical spectrum in VASP, 4 runs (98 atoms): 487 to 873 s each on 16 vCPUs (AMD EPYC, Intel Xeon)."]}